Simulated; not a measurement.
{"formula": "Ba4H4ICl3", "space_group": "P4mm", "property": "orbital make-up of the electronic states", "method": {"name": "r²SCAN+rVV10, with Löwdin's projections of the states", "program": "our DFT code", "known_error": "In our tests on 61 crystals, our DFT code and VASP agreed within 0.05 eV on a centre and 1 point on a share nine times in ten, but another choice of orbitals often changes a share by 10 to 60% of itself, and typically moves a centre by 0.1 eV, or by 0.3 for an early metal's d and 0.7 for a metal's p."}, "notes": ["Our DFT code projects the states on free atoms' orbitals, made orthogonal by Löwdin's method, and our own script averages over energy, so counts and shares are approximate.", "A shell's centre is the mean energy of the middle 80% of its filled states, over all its element's atoms, and its marks are the means around their 10% and 90% points. Its count includes its share of the bonds, so a formally empty shell has one too.", "Energies are from the valence-band top, and states are counted down to −12 eV, or −17 for Ba 5p, I 5p and Cl 3p. A shell may have gaps between its marks, so its centre is a mean and needn't be a level. Weight in a distant band can pull a mark far out, and the centre too.", "The shares of the highest filled and the lowest empty state are means over any states that are degenerate with them. Those within 0.3 eV can differ, since a flatter band nearby can outweigh that state.", "The rest of the states lies in shells that aren't named, such as most elements' outer s, or in no orbital, as between the atoms. Most metals' empty p shells aren't projected on, so their neighbours' counts and shares take in part of that weight.", "The empty d shell of Ba is projected on for the shares, and not for the counts.", "The d shell of Ba is wide enough to take in part of the neighbours' states, so its weight in the filled states can be too high.", "These states are calculated without spin–orbit coupling, which would split Ba 5p and I 5p.", "The remaining notes are on the crystal's structure and ground state.", "The gap in r²SCAN+rVV10 is typically 20 to 30% too narrow, by our tests."], "values": {"filled_shells": {"Ba 5p": {"electrons_per_atom": 6.0, "centre_eV": -11.42, "lower_mark_eV": -11.9, "upper_mark_eV": -11.0}, "H 1s": {"electrons_per_atom": 1.7, "centre_eV": -0.59, "lower_mark_eV": -2.6, "upper_mark_eV": -0.2}, "I 5p": {"electrons_per_atom": 5.7, "centre_eV": -1.68, "lower_mark_eV": -2.6, "upper_mark_eV": -1.0}, "Cl 3p": {"electrons_per_atom": 5.8, "centre_eV": -2.54, "lower_mark_eV": -3.2, "upper_mark_eV": -1.7}}, "shares_within_0.3_eV_of_the_valence_band_top_percent": {"H 1s": 52, "Cl 3p": 20, "Ba 5d": 14, "I 5p": 3, "the rest": 12}, "shares_within_0.3_eV_of_the_conduction_band_bottom_percent": {"Ba 5d": 93, "the rest": 6}, "shares_of_the_highest_filled_state_percent": {"H 1s": 42, "Cl 3p": 28, "I 5p": 14, "Ba 5d": 1, "the rest": 15}, "shares_of_the_lowest_empty_state_percent": {"Ba 5d": 94, "the rest": 6}}, "structure": {"cell": {"a": 4.435, "c": 15.034}, "sites": [["Ba", "1a", 0, 0, 0], ["Ba", "1a", 0, 0, 0.4687], ["Ba", "1b", 0.5, 0.5, 0.1928], ["Ba", "1b", 0.5, 0.5, 0.663], ["H", "2c", 0.5, 0, 0.0994], ["H", "2c", 0.5, 0, 0.5696], ["I", "1a", 0, 0, 0.764], ["Cl", "1a", 0, 0, 0.261], ["Cl", "1b", 0.5, 0.5, 0.4091], ["Cl", "1b", 0.5, 0.5, 0.9372]], "relaxed_in": "r²SCAN+rVV10", "starting_structure": "a calculated one, made by putting other elements into a structure from the Materials Project or the Crystallography Open Database and relaxing it with the learned potential PET-OMat"}, "ground_state": {"method": "r²SCAN+rVV10", "program": "our DFT code", "energy_above_hull_meV_per_atom": 19, "magnetic_order": "none"}, "notes_on_the_results": {"notes": ["The highest energy at which Ba 5p holds most of the states is −10.80 eV, and the next band begins 7.30 eV above that."]}, "run_times": {"this_property": ["Our DFT code, r²SCAN+rVV10 single point with density of states, 2 runs (12 atoms, 108 k-points, 676-point k-mesh for the density of states): 38 s each on 16 vCPUs (Intel Xeon).", "Of these, the runs added for the analysis of the shells (methods run: r²SCAN+rVV10) used 10 vCPU-minutes.", "Of these, the runs added for the analysis of the band edges (methods run: r²SCAN+rVV10) used 10 vCPU-minutes.", "A calculation may also rest on runs that weren't added for it."]}}